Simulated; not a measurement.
{"formula": "HgCdSeS", "space_group": "R3m", "property": "spin–orbit splittings at the band edges", "method": {"name": "r²SCAN with spin–orbit coupling", "program": "dft", "known_error": "In our tests on 11 semiconductors with no atom heavier than tellurium, r²SCAN's split-off energies were typically 5% under the measured ones (in Carrier and Wei, arXiv:cond-mat/0403409), while its gaps are usually too narrow, and its spin splittings have had only one test against measurement (Sakano et al., arXiv:1205.3005)."}, "notes": ["The bands, and so the gap, were made self-consistent with spin–orbit coupling, with no atom moved.", "Coordinates of k are in the reciprocal axes of the conventional cell.", "The remaining notes are on the crystal's structure and ground state.", "The ground state's two gaps alone don't show whether spin–orbit coupling has inverted the bands."], "caution": "Some of these results are doubtful; see the notes after them.", "structure": {"cell": {"a": 4.24, "c": 20.781}, "sites": [["Hg", "3a", 0, 0, 0], ["Cd", "3a", 0, 0, 0.4918], ["Se", "3a", 0, 0, 0.6193], ["S", "3a", 0, 0, 0.1228]], "relaxed_in": "r²SCAN+rVV10", "starting_structure": "a calculated one from the Alexandria database"}, "values": {"r²SCAN_gap_without_the_coupling_eV": 0.21, "r²SCAN_gap_with_the_coupling_eV": 0.13, "valence_top_at": "near k = (0, 0, 0.08)", "conduction_bottom_at": "Γ", "valence_spin_splitting_meV": 4, "valence_spin_splitting_coefficient_α_eV_Å": 0.09, "conduction_spin_splitting_meV": 1, "conduction_spin_splitting_coefficient_α_eV_Å": 0.52}, "ground_state": {"method": "r²SCAN+rVV10", "program": "dft", "energy_above_hull_meV_per_atom": 36, "magnetic_order": "none"}, "notes_on_the_results": {"notes": ["In so narrow a gap the coupling may have inverted the bands, which this calculation doesn't check.", "r²SCAN's gap with the coupling, 0.13 eV, is well under HSE06's with spin–orbit coupling, 0.58, which can make the spin splittings many times too large.", "Without the coupling, the valence edge at Γ has three levels within 270 meV. With it, the second pair of levels there lies 124 meV lower than the first, and the third 377 meV lower. The closest fit to one threefold level has a split-off energy of 170 meV, with the reverse of the coupling's sign in p orbitals. That doesn't count as a value, since unrelated levels can fit an energy so far under their spread by chance.", "Without the coupling, the conduction edge isn't a threefold level that lies clear of the other bands, so it gets no split-off energy.", "Spins at the valence edge: the band's two branches lie 4.2 meV apart. The edge lies 0.024 Å⁻¹ from Γ, where time reversal makes them meet, and 1.1 meV higher than the band there. Near Γ they part by 2αk, with a linear coefficient α of 0.09 eV Å along [2 1 3] and next to nothing across it. The two branches carry next to no spin.", "Spins at the conduction edge: the band's two branches lie 1.2 meV apart. Near Γ they part by 2αk, with a linear coefficient α of 0.52 eV Å across [0 0 1] and next to nothing along it. The spins circle round the point at right angles to k, in Rashba's pattern. Their component along any one axis makes up at most 50% of their squared length, with each direction of k weighted by its splitting squared.", "The remaining notes are on the crystal's structure and ground state.", "In r²SCAN+rVV10, a gap as narrow as this crystal's is often half the real one, or less."]}, "run_times": {"this_property": ["r²SCAN single point, 2 runs (4 atoms): 4 s (108 k-points) and 10 s (392 k-points) on 4 vCPUs.", "r²SCAN single point with band energies, 4 runs (4 atoms, 242 k-points): from 10 s (bands at 15 k-points) to 24 s (bands at 150 k-points) on 4 vCPUs, summing to 58 s.", "r²SCAN+SOC single point with band energies (4 atoms, 196 k-points, with a search for the band edges): 34 s on 16 vCPUs (AMD EPYC).", "Together these used 14 vCPU-minutes."]}}